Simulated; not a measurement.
{"formula": "Cd2GeP4", "space_group": "Pnma", "property": "point defect", "of": {"defect": "As on P's site", "site": ["P", "4c", 0.0992, 0.25, 0.9621]}, "method": {"name": "r²SCAN supercell at one k-point, searched from several starting structures in PBEsol, corrected for its size, and set against HSE06's band edges", "program": "VASP 6.6.1, with our DFT code for the band edges and the permittivity, and pydefect 0.10.1 for the correction"}, "notes": ["An electron that might trap itself beside it wasn't sought. Only the nearest neighbours are listed, so longer bonds may be left out."], "caution": "Some of these results are doubtful; see the notes after them.", "values": {"host_band_gap_eV": 1.26, "stable_charges": [0], "transition_levels": [], "formation_energy_with_fermi_level_at_valence_band_top_eV": {"0": -0.01}, "formation_energy_with_fermi_level_in_mid_gap_eV": -0.01, "growth_for_these_energies": {"favours_the_defect": "most", "chemical_potentials_from_elements_at_0_K_eV": {"As": -0.06, "P": -0.1}, "in_equilibrium_with": ["the phases into which the crystal would decompose, in its place", "solid CdGeP₂ from the Materials Project", "solid CdGeAs₂ from the Materials Project"]}}, "structure": {"cell": {"a": 7.056, "b": 7.043, "c": 12.35}, "sites": [["Cd", "8d", 0.0914, 0.0185, 0.1331], ["Ge", "4c", 0.418, 0.25, 0.9206], ["P", "4c", 0.0959, 0.25, 0.4168], ["P", "4c", 0.0992, 0.25, 0.9621], ["P", "8d", 0.0433, 0.5151, 0.6708]], "relaxed_in": "r²SCAN", "starting_structure": "a guess, made by putting other elements into another crystal's structure, and relaxing or resizing it with learned potentials"}, "ground_state": {"method": "r²SCAN", "program": "our DFT code", "energy_above_hull_meV_per_atom": 31, "magnetic_order": "none"}, "notes_on_the_results": {"notes": ["Charges from +2 to −2 were calculated, in a supercell of 56 atoms whose images lie 10.0 Å apart. There, at one mean-value k-point, away from Γ, VASP relaxed 17 defect structures with PBEsol, and then, with r²SCAN, the best at each charge that the defect held. A relaxation stops, often at its first step in the second functional, once it is predicted to gain under 4 meV more in the first or 8 meV in the second, and that gain is counted. One that runs out of steps may have up to 50 meV left. The size correction (after Kumagai and Oba) uses a static permittivity of 13.5 to 15.4 by axis. Of three sites it is on the one that is lowest at a charge of 0, by 0.07 and 0.09 eV in PBEsol. Its other charges were started only there, and on another site its levels may differ.", "Aligned by the mean electrostatic potential, HSE06's valence-band top lies 0.24 eV below r²SCAN's, and its conduction-band bottom 0.16 eV above r²SCAN's, whose gap is 0.87 eV with the supercell's settings. Unless it is said below, a deep level stays put while those edges move, so its depth changes by that edge's shift.", "The defect is neutral at every Fermi level, with no level in the gap.", "At a charge of 0, it has 1 Ge at 2.40 Å and 4 Cd at 2.66 to 2.73 Å, where P had 1 Ge at 2.31 Å and 4 Cd at 2.60 to 2.67 Å.", "These energies put the crystal 31 meV per atom above its competing phases of other formulas, so it is taken as level with them, which narrows the chemical potentials' range or fixes them.", "When neutral it costs about nothing, so it mixes freely with the host.", "The remaining notes are on the crystal's structure and ground state.", "At its size, the gap in r²SCAN is typically 20 to 40% too narrow, by our tests, and can be under half the real one."], "on_the_method": {"known_error": "This sort of defect wasn't checked systematically, but donors' levels deeper than 0.1 eV were 0.4 eV from measured ones on average, and anion vacancies' 0.6 eV; formation energies were 0.5 eV off for Schottky and Frenkel pairs, nearly all in halides, and a like calculation of neutral oxygen vacancies was 0.8 eV off."}}, "run_times": {"this_property": ["Our DFT code, r²SCAN single point (28 atoms, 18 k-points): 19 s on 4 vCPUs (AMD EPYC).", "Our DFT code, HSE06 single point with band energies (28 atoms, 24 k-points, bands at 6 k-points): 4.4 min on 32 vCPUs (AMD EPYC).", "Our DFT code, r²SCAN single point with band energies (28 atoms, 32 k-points, bands at 4 k-points): 36 s on 4 vCPUs (AMD EPYC).", "Our DFT code, r²SCAN DFPT Γ-point phonons, permittivity and Born charges with their ground state (28 atoms, 48 k-points, 320-point k-mesh for the density and further k-points of its own for the field's response): 7.6 min on 16 vCPUs (AMD EPYC).", "pydefect, finite-size charge corrections, 12 runs: 2 s each on 4 vCPUs (Intel Xeon), summing to 24 s.", "Its runs, timed or not, include those on the perfect crystal, and any on an element, but not those behind its hull of competing phases."]}}